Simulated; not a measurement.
{"formula": "Sr3Zn3In2", "space_group": "Cmcm", "property": "relaxed structure and formation energy", "method": {"name": "r²SCAN", "program": "dft", "known_error": "On alloys and other crystals with few anions or none in our tests, it missed measured formation enthalpies by 0.05 eV per atom and volumes by 1.5% on average. Its competing phases and elements may have used any of our builds. Put on one zero, their energies agreed within 0.13 meV per atom in nine of ten, but about one magnetic run in fifty ended in another state."}, "notes": ["The hull is built from a list of measured and predicted phases of these elements, in the same method. Most of those were relaxed by a learned potential and then loosely by DFT, which in a few left the potential's cell as it was.", "The states at the Fermi level are averaged over about 0.1 eV.", "A label such as Sr1 counts that element's sites, in the structure's order.", "The formation energy is relative to fcc Sr (ferromagnetic in r²SCAN, unlike the real metal; the moments lower that metal by about 8 meV per Sr atom), hcp Zn and tetragonal In.", "Our list of phases has no other structure of this formula, so none was compared."], "values": {"formation_energy_eV_per_atom": -0.368, "energy_above_hull_meV_per_atom": 40, "cohesive_energy_eV_per_atom": 2.19, "band_gap_eV": 0.0, "states_at_fermi_level_per_eV_per_atom": 0.55, "unenhanced_sommerfeld_coefficient_mJ_per_K2_per_mol_of_atoms": 1.31, "density_g_per_cm3": 5.13, "volume_Å3_per_atom": 27.89, "magnetic_order": "none", "dimensions_of_bonding": 3, "is_polar": false, "nearest_neighbours_Å": {"Zn–Zn": 2.71, "Zn–In": 2.79, "Sr–Zn": 3.28}, "neighbours": {"Sr1": "5 Zn (2 at 3.40, 2 at 3.51 and 1 at 3.53 Å), 4 In at 3.62 Å and 6 Sr (2 at 4.07 and 4 at 4.14 Å)", "Sr2": "6 Zn (2 at 3.28, 2 at 3.35 and 2 at 3.43 Å), 4 In (2 at 3.45, 1 at 3.51 and 1 at 3.53 Å) and 4 Sr (1 at 4.00, 1 at 4.07 and 2 at 4.14 Å) [1 more Zn at 4.01 Å]", "Zn1": "2 In at 3.08 Å and 7 Sr (4 at 3.35, 2 at 3.40 and 1 at 3.53 Å)", "Zn2": "1 Zn at 2.71 Å, 3 In (2 at 2.79 and 1 at 2.89 Å) and 5 Sr (2 at 3.28, 2 at 3.43 and 1 at 3.51 Å)", "In": "4 Zn (2 at 2.79, 1 at 2.89 and 1 at 3.08 Å) and 6 Sr at 3.45 to 3.62 Å"}, "shortest_distances_of_other_pairs_Å": {"In–In": 3.7}, "lowest_mixture_of_other_formulas": [{"formula": "SrIn", "space_group": "Fdd2", "share_of_atoms": 0.5, "formation_energy_eV_per_atom": -0.564, "structure_is_from": "the Materials Project"}, {"formula": "SrZn5", "space_group": "Pnma", "share_of_atoms": 0.25, "formation_energy_eV_per_atom": -0.26, "structure_is_from": "the Materials Project"}, {"formula": "SrZn2", "space_group": "Imma", "share_of_atoms": 0.25, "formation_energy_eV_per_atom": -0.246, "structure_is_from": "the Materials Project"}], "energy_above_that_mixture_meV_per_atom": 40}, "structure": {"cell": {"a": 4.647, "b": 12.007, "c": 15.997}, "sites": [["Sr", "4c", 0, 0.1385, 0.25], ["Sr", "8f", 0, 0.422, 0.1106], ["Zn", "4c", 0, 0.8447, 0.25], ["Zn", "8f", 0, 0.1045, 0.0324], ["In", "8f", 0, 0.2874, 0.5853]], "relaxed_in": "r²SCAN", "before_relaxation": {"source": "a calculated one from the Alexandria database", "space_group": "Cmcm", "cell": {"a": 4.757, "b": 12.016, "c": 15.933}, "sites": [["Sr", "4c", 0, 0.1304, 0.25], ["Sr", "8f", 0, 0.4175, 0.1098], ["Zn", "4c", 0, 0.839, 0.25], ["Zn", "8f", 0, 0.1043, 0.0346], ["In", "8f", 0, 0.2911, 0.5894]]}}, "notes_on_the_results": {"notes": ["DFT reaches this structure both by itself and after a learned potential has taken the relaxation's first steps. No distortion of lower symmetry was looked for, except any that an order of spins or orbitals brings, so the crystal may be unstable against one.", "The relaxed crystal is itself among the listed phases, one from Alexandria.", "No lower state came from starting with parallel spins."]}, "run_times": {"relaxation_and_ground_state": ["The learned potential PET-MAD, first guess at the structure, which DFT may not use (16 atoms): 12 s on 4 vCPUs (Intel Xeon).", "r²SCAN single point, 3 runs (16 atoms): from 29 s (96 k-points, light settings) to 66 s (24 k-points, spin-polarised) on 4 vCPUs (Intel Xeon), summing to 2.6 min.", "r²SCAN single point, 3 runs (16 atoms): from 19 s (192 k-points) to 26 s (96 k-points, spin-polarised, light settings) on 16 vCPUs (Intel Xeon), summing to 70 s.", "r²SCAN relaxation, 3 runs (16 atoms): from 13 s (40 k-points, 4 steps) to 41 s (96 k-points, 7 steps) on 16 vCPUs (Intel Xeon), summing to 83 s.", "r²SCAN single point with band energies (16 atoms, 120 k-points, bands at 112 k-points): 39 s on 16 vCPUs (Intel Xeon).", "Together these used 63 vCPU-minutes."]}}